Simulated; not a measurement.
{"formula": "Zn3In2S6", "space_group": "P3m1", "property": "the band gap in LAK, TASK, mTASK or HLE17, semilocal stand-ins for a hybrid", "method": {"name": "a meta-GGA made for gaps, starting from the crystal as relaxed in r²SCAN+rVV10", "program": "VASP 6.6.1", "settings": {"functional": "TASK"}, "run_in": "TASK", "in_general": "Each meta-GGA is self-consistent on the ground state's structure and magnetic order, without spin–orbit coupling. In our tests against measured gaps, mean errors for s–p semiconductors and wide-gap insulators were: TASK +0.1 and −0.5 eV, mTASK +0.4 and +0.5, LAK −0.2 and −2.4, HLE17 −0.3 and −1.7, and r²SCAN −0.6 and −2.5. All were low for oxides with empty d shells, and TASK averaged −0.7 in oxides and fluorides. VASP gives the levels, and our own scripts find the band edges. Any check in GPAW calls Libxc through a wrapper of our own for LAK and HLE17, and makes some of its PAW files afresh."}, "structure": {"cell": {"a": 3.859, "c": 18.157}, "sites": [["Zn", "1a", 0, 0, 0], ["Zn", "1a", 0, 0, 0.4221], ["Zn", "1b", "1/3", "2/3", 0.5892], ["In", "1b", "1/3", "2/3", 0.1845], ["In", "1c", "2/3", "1/3", 0.7957], ["S", "1a", 0, 0, 0.2401], ["S", "1a", 0, 0, 0.556], ["S", "1a", 0, 0, 0.8764], ["S", "1b", "1/3", "2/3", 0.0461], ["S", "1b", "1/3", "2/3", 0.3847], ["S", "1b", "1/3", "2/3", 0.7232]], "relaxed_in": "r²SCAN+rVV10", "starting_structure": "a calculated one from the Materials Project"}, "values": {"band_gap_in_TASK_in_eV": 0.66, "excess_of_the_least_direct_gap_over_the_band_gap_in_TASK_in_eV": 0}, "notes_on_the_results": {"notes": ["Band gap in TASK, by VASP, on the structure that r²SCAN+rVV10 gave: 0.66 eV, direct, at Γ.", "Band gap in r²SCAN+rVV10 itself, by our DFT code in the ground state: 0.32 eV, direct, at Γ."]}, "run_times": {"this_calculation": ["VASP, TASK ground state and band-edge search (11 atoms, 144 k-points): 8.7 min on 16 vCPUs (AMD EPYC)."]}}